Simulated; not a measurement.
{"formula": "CsGeBr3", "space_group": "R3m", "property": "Seebeck coefficient against doping and temperature", "of": {"carriers": "electrons"}, "method": {"name": "Boltzmann equation at a constant relaxation time, on HSE06's bands with spin–orbit coupling, as our own script fitted them to its levels and r²SCAN's", "program": "The DFT code and BoltzTraP2 26.3.1", "known_error": "In our only tests with gaps over 1 eV in r²SCAN, on three oxides and TiCoSb, whose gaps reach 2.2 eV, it fell short of all 14 measured coefficients, typically by a third."}, "notes": ["BoltzTraP2 interpolated the bands from 230 k-points that symmetry leaves distinct, and misses further points near the edges by about 1 meV.", "Each mass is that of one parabolic band with as many electrons and the same conductivity or Seebeck coefficient.", "The values without an axis are for grains of all orientations side by side.", "While one sign of carrier conducts, the coefficient depends on how the relaxation time changes with energy, and not on its length. The second set of values has scattering in proportion to the density of states, which in doped crystals missed measurements by more, nearly always falling short, and sometimes had the wrong sign.", "Doping only moves the Fermi level in the static crystal's bands, which is crude at 10²¹ per cm³. Phonon drag and polarons are left out, and whether the crystal can be so doped or so heated isn't calculated.", "The remaining notes are on the crystal's structure and ground state.", "The gap of a halide in r²SCAN+rVV10 is typically 25 to 35% too narrow, by our tests."], "structure": {"cell": {"a": 7.827, "c": 9.849}, "sites": [["Cs", "3a", 0, 0, 0], ["Ge", "3a", 0, 0, 0.4767], ["Br", "9b", 0.1606, 0.8394, 0.3423]], "relaxed_in": "r²SCAN+rVV10", "starting_structure": "a calculated one from the Materials Project"}, "values": {"net_doping_per_cm3": [1e+18, 1e+19, 1e+20, 1e+21], "seebeck_coefficient_microvolt_per_K": {"300 K": [-331, -166, -88, -38], "600 K": [-487, -301, -168, -75], "900 K": [-592, -399, -232, -108]}, "seebeck_coefficient_with_scattering_by_density_of_states_microvolt_per_K": {"300 K": [-244, -83, -22, -12], "600 K": [-361, -177, -63, -28], "900 K": [-446, -254, -108, -47]}, "seebeck_coefficient_by_axis_microvolt_per_K": {"a": {"300 K": [-338, -173, -91, -38], "600 K": [-496, -309, -172, -75], "900 K": [-599, -405, -236, -108]}, "c": {"300 K": [-320, -156, -84, -38], "600 K": [-472, -288, -161, -75], "900 K": [-580, -387, -225, -108]}}, "conductivity_over_relaxation_time_1e18_per_ohm_m_s": {"300 K": [0.1, 0.9, 7.2, 73], "600 K": [0.082, 0.8, 7.3, 73], "900 K": [0.076, 0.76, 7.3, 72]}, "conductivity_over_relaxation_time_by_axis_1e18_per_ohm_m_s": {"a": {"300 K": [0.088, 0.81, 7.0, 75], "600 K": [0.077, 0.76, 7.2, 74], "900 K": [0.074, 0.74, 7.3, 73]}, "c": {"300 K": [0.12, 1.1, 7.5, 70], "600 K": [0.093, 0.89, 7.5, 70], "900 K": [0.081, 0.8, 7.4, 70]}}, "undoped_seebeck_coefficient_microvolt_per_K": {"900 K": 259}, "undoped_seebeck_coefficient_with_scattering_by_density_of_states_microvolt_per_K": {"900 K": 724}, "undoped_seebeck_coefficient_by_axis_microvolt_per_K": {"a": {"900 K": 248}, "c": {"900 K": 278}}, "undoped_conductivity_over_relaxation_time_1e18_per_ohm_m_s": {"900 K": 0.0003}, "undoped_conductivity_over_relaxation_time_by_axis_1e18_per_ohm_m_s": {"a": {"900 K": 0.00029}, "c": {"900 K": 0.00032}}, "undoped_carriers_of_each_sign_per_cm3": {"900 K": 1300000000000000.0}, "fermi_level_above_the_conduction_band_bottom_eV": {"300 K": [-0.03, 0.05, 0.18, 0.47], "600 K": [-0.14, -0.01, 0.16, 0.46], "900 K": [-0.28, -0.1, 0.11, 0.44]}, "conductivity_mass_in_electron_masses": {"300 K": [0.28, 0.31, 0.39, 0.39], "600 K": [0.34, 0.35, 0.39, 0.39], "900 K": [0.37, 0.37, 0.38, 0.39]}, "seebeck_mass_in_electron_masses": {"300 K": [0.28, 0.33, 0.67, 1.3], "600 K": [0.47, 0.51, 0.78, 1.3], "900 K": [0.72, 0.74, 0.91, 1.3]}, "highest_power_factor_over_relaxation_time_1e10_W_per_m_K2_s": {"300 K": 10, "600 K": 41, "900 K": 84}, "doping_at_that_power_factor_per_cm3": {"300 K": 1e+21, "600 K": 1e+21, "900 K": 1e+21}, "seebeck_coefficient_at_that_power_factor_microvolt_per_K": {"300 K": -38, "600 K": -75, "900 K": -108}, "with_a_coefficient_of_at_least_100_microvolt_per_K": {"highest_power_factor_over_relaxation_time_1e10_W_per_m_K2_s": {"300 K": 3.9, "600 K": 36}, "doping_at_that_power_factor_per_cm3": {"300 K": 5e+19, "600 K": 5e+20}, "seebeck_coefficient_at_that_power_factor_microvolt_per_K": {"300 K": -101, "600 K": -100}}, "gap_of_these_bands_eV": 1.47}, "ground_state": {"method": "r²SCAN+rVV10", "program": "dft", "energy_above_hull_meV_per_atom": 0, "magnetic_order": "none"}, "notes_on_the_results": {"notes": ["The bands are r²SCAN's, corrected by a fit to HSE06's own levels at 57 k-points. Near the edges the fit misses a point that is left out of it by about 1 meV, on average.", "The bands have a gap of 1.47 eV, against a gap of 1.17 eV in r²SCAN with spin–orbit coupling.", "Within 0.3 eV of their bottom, the conduction bands have minima at the zone-boundary point k = (0, 0, 1.5) (one valley), at the zone-boundary point k = (0, 0, 1.5) (one valley, 0.17 eV higher) and at the zone-boundary point k = (0, 0, 1.5) (one valley, 0.24 eV higher). Here k is in the reciprocal axes of the conventional cell. Valleys with a barrier of under 15 meV between them count as one.", "The undoped values hang on the gap, and the coefficient above all on the assumption that electrons and holes have the same relaxation time. At 900 K they hold only for a perfect crystal, since a real one's defects can outnumber so few carriers. At 300 and 600 K the gap is too wide for the sums to give them.", "The highest power factor is sought among the dopings of 10¹⁷ to 10²¹ per cm³ that give the coefficient the carriers' own sign, and leave the Fermi level within 0.5 eV of the gap. At 300, 600 and 900 K it is still rising at one of those limits. At 300 and 600 K its coefficient is under 100 μV/K in size, so the carriers' own conduction of heat would leave a poor thermoelectric."]}, "run_times": {"this_property": ["r²SCAN single point, 2 runs (5 atoms): 3 s (54 k-points) and 6 s (256 k-points) on 4 vCPUs (AMD EPYC).", "r²SCAN single point with band energies, 2 runs (5 atoms, 54 k-points): 7 s (bands at 17 k-points) and 12 s (bands at 69 k-points) on 4 vCPUs (AMD EPYC).", "r²SCAN+SOC single point with band energies, 3 runs (5 atoms, 54 k-points): from 11 s (bands at 12 k-points) to 32 s (bands at 19 k-points) on 4 vCPUs, summing to 61 s.", "r²SCAN+SOC single point with band energies, 2 runs (5 atoms, 54 k-points): 14 s (bands at 100 k-points) and 15 s (bands at 115 k-points) on 16 vCPUs (AMD EPYC).", "Gaussian-process model of a hybrid's correction to the bands, 3 runs: 1 to 2 s each on 4 vCPUs (Intel Xeon), summing to 5 s.", "HSE06+SOC single point with band energies, 2 runs (5 atoms, 54 k-points, light settings): 1.7 min (bands at 25 k-points) and 1.9 min (bands at 20 k-points) on 16 vCPUs (AMD EPYC).", "BoltzTraP2, band interpolation and Boltzmann transport (5 atoms, 8 bands, 230 irreducible k-points): 12 s on 4 vCPUs (Intel Xeon).", "BoltzTraP2, band interpolation and search for valleys (5 atoms, 8 bands, 230 irreducible k-points): 12 s on 4 vCPUs (Intel Xeon).", "Together these used 73 vCPU-minutes."]}}